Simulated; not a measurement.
{"molecule": "TiCpCl3", "what": "The cross section and rate for the ionisation of trichloro(cyclopentadienyl)titanium by electrons, with its polarisability, in the gas", "formula": "C5H5Cl3Ti", "ligands": {"Cp": "cyclopentadienyl"}, "about": "Each species is calculated as one molecule in vacuum, in its lowest form found. Molecules are chosen to fill series, and some have never been made.", "series": ["The ions of MCpCl3, in the gas", "The ions of TiCl3X, in the gas", "The ions of TiCpX3, in the gas", "The ions of TiCp₄₋ₙClₙ, in the gas", "The ions of TiCpClₙ, in the gas"], "method": {"structure": "The lowest form found of the neutral, a singlet, from starts that the learned potential OrbMol-v2 proposed. It was relaxed in ωB97X-D3(BJ), in PySCF.", "cross_section": "The binary-encounter-Bethe (BEB) model of Kim and Rudd (Phys. Rev. A 50, 3954), a formula with no fitted constant, on the binding and kinetic energies of Hartree–Fock orbitals from PySCF 2.15.1. Those are in def2-TZVP. The level with the largest share (98%) of the orbital that ωB97X-D3(BJ)'s ion lacks is moved to ωB97M-V's vertical ionisation energy, as is any that lies above that, and the others keep Hartree–Fock's energies, which are often too deep. The rates depend strongly on those levels, so they're rougher than the peak. It's the total over all the ions that a collision gives, but leaves out excitation followed by autoionisation. Orbitals of like energies are listed together. Atoms beyond Ne have that basis uncontracted, and SBKJC core potentials, after Huo and Kim (Chem. Phys. Lett. 319, 576). Ionisation from those cores is left out.", "on_G₀W₀'s_levels": "The same sum, on ωB97X-D3(BJ)'s orbitals in that basis, with their binding energies from PySCF's G₀W₀ (density-fitted, by analytic continuation), and with no level moved. Each estimates a band of the photoelectron spectrum, without spin–orbit coupling, though beyond about 20 eV a real band often breaks up into satellites. Levels that DFT puts deeper than 40 eV only keep DFT's energies, and are marked so. A level's make-up is Löwdin's, in the free atoms' orbitals.", "dipole_and_polarisability": "ωB97M-V without its VV10 term, in PySCF, with all electrons in x2c-TZVPPall and diffuse functions. The polarisability is the electronic part alone, from the dipole in small static fields."}, "checks_against_measurements": ["On 1 measured peak cross section of a transition metal's compound, BEB on Hartree–Fock's levels is off by 0.30 Å² (2.0%), but that is too few to judge. BEB on G₀W₀'s levels is off by 9.7%.", "The rates, and the cross sections away from the peak, aren't checked.", "On 23 measured first photoelectron bands of transition metals' compounds (mostly closed shells), G₀W₀ is off by a mean of 0.25 eV (2.6%) and at most 0.7 eV, which passes the limit of 5% that was set beforehand. Their deeper levels aren't checked.", "On 16 measured polarisabilities (of hydrides, halides, three metallocenes and OsO4), ωB97M-V is off by a mean of 0.31 Å³ (3.6%), which passes the limit of 6% that was set beforehand, as do its trends. It had no case like this one, so this counts as unchecked."], "vertical_ionisation_energy_eV": {"ωB97M-V": 9.76, "PBE0-D3(BJ)": 9.52, "r²SCAN-D4": 9.32, "B2GP-PLYP-D3(BJ)": 9.69}, "Hartree–Fock_orbitals_[binding_eV,kinetic_eV,electrons]": [[10.3, 33.6, 4, "moved to the ionisation energy"], [11.7, 24.2, 2], [12.6, 25.0, 4], [13.1, 24.6, 6], [13.8, 24.9, 2], [13.8, 32.1, 4], [15.8, 36.8, 4], [16.4, 25.1, 2], [16.4, 34.4, 4], [20.6, 26.3, 2], [21.5, 36.2, 4], [27.7, 41.6, 4], [28.9, 16.0, 6], [33.6, 38.5, 2], [53.8, 66.4, 6], [84.3, 37.7, 2], [307.2, 435.9, 10]], "BEB_cross_section_Å²": {"10 eV": 0.0631, "12 eV": 0.653, "15 eV": 2.85, "20 eV": 7.78, "30 eV": 14.8, "50 eV": 20.7, "70 eV": 22.0, "100 eV": 21.4, "200 eV": 17.0, "500 eV": 9.93, "1000 eV": 6.02}, "its_peak": {"eV": 74, "Å²": 22.0}, "BEB_rate_coefficient_for_Maxwellian_electrons_m³_per_s": {"kT = 2 eV": {"value": 4.5e-16, "with_the_methods'_highest_and_lowest_ionisation_energies": [4.5e-16, 5.4e-16]}, "kT = 3 eV": {"value": 4e-15, "with_the_methods'_highest_and_lowest_ionisation_energies": [4e-15, 4.4e-15]}, "kT = 5 eV": {"value": 2.7e-14, "with_the_methods'_highest_and_lowest_ionisation_energies": [2.7e-14, 2.9e-14]}, "kT = 10 eV": {"value": 1.5e-13, "with_the_methods'_highest_and_lowest_ionisation_energies": [1.5e-13, 1.5e-13]}}, "on_G₀W₀'s_levels": {"G₀W₀_levels_[binding_eV,kinetic_eV,electrons,make-up]": [[9.9, 33.9, 4, "50% C 2p, 42% Cl 3p"], [10.9, 24.6, 2, "100% Cl 3p"], [11.6, 26.3, 4, "67% Cl 3p, 26% C 2p"], [12.0, 27.2, 6, "78% Cl 3p"], [12.5, 31.1, 4, "82% Cl 3p"], [12.5, 35.2, 2, "78% Cl 3p"], [14.3, 37.3, 4, "76% C 2p"], [14.6, 26.4, 2, "82% C 2p"], [14.9, 35.4, 4, "69% C 2p, 26% H 1s"], [18.6, 26.7, 2, "55% C 2p, 29% H 1s"], [19.1, 37.0, 4, "49% C 2p, 25% C 2s"], [23.7, 42.5, 4, "54% C 2s, 29% C 2p"], [24.2, 16.3, 6, "89% Cl 3s"], [28.3, 39.3, 2, "62% C 2s, 25% C 2p"], [46.2, 65.3, 6, "98% Ti 3p", "DFT's"], [71.5, 37.1, 2, "97% Ti 3s", "DFT's"], [281.0, 435.4, 10, "99% C 1s", "DFT's"]], "BEB_cross_section_Å²": {"10 eV": 0.0366, "12 eV": 0.801, "15 eV": 4.05, "20 eV": 9.87, "30 eV": 17.8, "50 eV": 24.1, "70 eV": 25.3, "100 eV": 24.4, "200 eV": 19.1, "500 eV": 11.1, "1000 eV": 6.71}, "its_peak": {"eV": 71, "Å²": 25.3}, "BEB_rate_coefficient_for_Maxwellian_electrons_m³_per_s": {"kT = 2 eV": 6e-16, "kT = 3 eV": 5.2e-15, "kT = 5 eV": 3.5e-14, "kT = 10 eV": 1.8e-13}, "agreement": "Its first level, at 9.85 eV, is 1% above ωB97M-V's vertical ionisation energy without its spin–orbit shift. Its peak is 15% above that on Hartree–Fock's levels, and its rate at kT = 3 eV is 32% above theirs."}, "in_ωB97M-V": {"dipole_moment_D": 4.6, "mean_polarisability_Å³": 19.3}, "atoms_in_ωB97X-D3(BJ)_Å": "Ti 0.000 0.000 0.000; C 0.797 1.786 1.277; C -0.049 2.306 0.269; C 0.552 2.038 -0.991; C 1.755 1.337 -0.760; C 1.901 1.166 0.643; H 0.599 1.799 2.347; H -1.016 2.784 0.426; H 0.124 2.277 -1.963; H 2.422 0.940 -1.522; H 2.698 0.613 1.139; Cl -0.742 -0.762 1.935; Cl -1.814 0.054 -1.259; Cl 1.173 -1.692 -0.800", "run_times": ["ωB97X-D3(BJ) relaxations of a neutral species, with its vibrations, and its single points in four functionals and with spin–orbit coupling, and its ions at that structure, its Hartree–Fock orbitals and its dipole in small fields, in PySCF (14 atoms): 1,344 s on 8 vCPUs (AMD EPYC).", "ωB97X-D3(BJ) single points of a neutral and its cation, with the neutral's Hartree–Fock orbitals and G0W0 levels, in PySCF (14 atoms): 194 s on 8 vCPUs (Intel Xeon)."]}